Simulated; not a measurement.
{"formula": "Ca3Ga3TaSi2O14", "space_group": "P321", "property": "large polarons", "method": {"name": "r²SCAN, by Fröhlich's model and Feynman's solution of it, from the band masses, the Born charges and the vibrations at Γ", "program": "dft", "known_error": "In our tests on six simple semiconductors and halides, the electrons' coupling lay within 20% of the value that follows from measurements in five (listed by Devreese, arXiv:cond-mat/0004497) and was half of it in CuCl (whose measured phonon we took from memory), and holes, edges of d or f bands and compounds of Pb, Bi or Po weren't tested."}, "notes": ["Spin–orbit coupling is left out. Where an edge is made of the levels of Ta, other than s levels, it can change that carrier's mass severalfold, and the other values change with the mass.", "Masses are in electron masses, at the polar phonons' energy from each band edge, and α is the Fröhlich coupling. The model leaves out short-range forces, which can trap a carrier whatever its α.", "Here k is in the reciprocal vectors of the cell that is given.", "The remaining notes are on the crystal's structure and ground state.", "In a wide-gap oxide of Ti, V, Nb, Ta, Mo or W, the gap in r²SCAN is typically 0 to 15% below the measured edge of absorption, by our tests."], "structure": {"cell": {"a": 8.105, "c": 4.978}, "sites": [["Ca", "3e", 0.4235, 0, 0], ["Ga", "3f", 0.7448, 0, 0.5], ["Ta", "1a", 0, 0, 0], ["Si", "2d", "1/3", "2/3", 0.5511], ["O", "2d", "1/3", "2/3", 0.2304], ["O", "6g", 0.0846, 0.2252, 0.2361], ["O", "6g", 0.1554, 0.679, 0.6903]], "relaxed_in": "r²SCAN", "starting_structure": "a measured one from the Crystallography Open Database"}, "values": {"electron_frohlich_coupling": 4.39, "electron_polaron_binding_meV": 223, "electron_polaron_mass_m_e": 2.7, "hole_frohlich_coupling": null, "hole_polaron_binding_meV": null, "hole_polaron_mass_m_e": null, "mean_longitudinal_polar_phonon_meV": 47}, "ground_state": {"method": "r²SCAN", "program": "dft", "energy_above_hull_meV_per_atom": 4, "magnetic_order": "none"}, "notes_on_the_results": {"notes": ["ε∞ is 3.27 and ε₀ is 23.7, and 1/ε∞ − 1/ε₀, as a mean over directions, is 0.263. The longitudinal polar modes that screen most lie between 12 and 119 meV. One mean stands for them only roughly.", "Electrons, at Γ: the conductivity mass is 0.81, and α uses ⟨√m⟩² = 0.83. Summed over the polar modes, α is 4.39, and with a mean phonon of 48 meV the length √(ħ/2mω) is 9.8 Å. The polaron is bound by 223 meV, and its mass is 2.7. With the band's anisotropy, the coupling adds to the polaron's mass, to first order, as α = 4.93 would in a round band.", "Holes, at a point near k = (0, 0, 0.33): the conductivity mass is 7.6, and α uses ⟨√m⟩² = 5.8. Summed over the polar modes, α is 11.59, and with a mean phonon of 47 meV the length √(ħ/2mω) is 3.7 Å. The polaron is bound by 811 meV, and its mass is 1800. The polaron's binding and mass are unsure, since so strongly coupled a carrier may well trap itself and hop, which a large polaron's model doesn't describe. Many carriers would lie further from the edge than the band was followed, so the conductivity mass and the polaron's mass are rough. None of these numbers for the holes counts as a value, since in r²SCAN another valley at a point near k = (0, 0.33, 0.45), or a flat stretch of the band, lies within 0.05 eV of their edge, and the model leaves that out.", "Each band within 0.12 eV of an edge is calculated out to 0.4 Å⁻¹ from it, and interpolated smoothly between the calculated directions. The conductivity mass is from the carriers' mean squared speed in those bands, by Boltzmann's weights. Their kT is set to two fifths of the phonons' energy, so that a parabolic band's current would be carried at that energy.", "For the coupling and the range of masses, a band is taken as a parabola in each direction, which understates α and the polaron's mass where it flattens further out. Where it doesn't reach the phonons' energy, the parabola is fitted where it comes nearest to that, and is rough. In the coupling, a split-off band counts by its Boltzmann factor at 300 K, or is left out if it's over 0.04 eV away and flat in some direction. A polaron's mass is the conductivity mass times the factor that Feynman's whole solution gives for the ellipsoid that best fits its band."]}, "run_times": {"this_property": ["r²SCAN DFPT Γ-point phonons, permittivity and Born charges with their ground state (23 atoms, 36 k-points, 36-point k-mesh for the density and further k-points of its own for the field's response): 78 s on 16 vCPUs (Intel Xeon).", "r²SCAN single point with band energies, 4 runs (23 atoms, 36 k-points): from 13 s (bands at 71 k-points) to 15 s (bands at 37 k-points) on 16 vCPUs (AMD EPYC), summing to 56 s.", "r²SCAN single point with band energies, 2 runs (23 atoms, 36 k-points): 11 s (bands at 1 k-point) and 22 s (bands at 17 k-points) on 4 vCPUs (AMD EPYC).", "Together these used 38 vCPU-minutes."]}}